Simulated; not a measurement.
{"formula": "CaMgCuGe2", "space_group": "I-4m2", "property": "plasma frequency and Fermi velocity", "method": {"name": "r²SCAN", "program": "The DFT code and BoltzTraP2 26.3.1", "known_error": "In our tests on 28 metals, its plasma frequencies missed the measured ones by 13% in the median and were mostly too high, most of all in the magnets Fe and FeSn, at 1.7 and 2.6 times the measured."}, "notes": ["BoltzTraP2 interpolated the bands from 187 irreducible k-points. The sums over the Fermi surface are at 300 K, without spin–orbit coupling. The plasma frequency is Drude's, unscreened. All electrons are taken to have one mean free path λ, which isn't calculated. Correlations that make electrons heavier are left out."], "structure": {"cell": {"a": 4.188, "c": 11.012}, "sites": [["Ca", "2a", 0, 0, 0], ["Mg", "2c", 0, 0.5, 0.25], ["Cu", "2d", 0, 0.5, 0.75], ["Ge", "4e", 0, 0, 0.3887]], "relaxed_in": "r²SCAN", "starting_structure": "a calculated one from the Alexandria database"}, "values": {"plasma_frequency_eV": 4.5, "rms_fermi_velocity_1e5_m_per_s": 8.56, "resistivity_times_mean_free_path_1e-16_ohm_m2": 21.3, "lowest_plasma_frequency_eV": 3.92, "highest_plasma_frequency_eV": 4.76, "resistivity_times_mean_free_path_along_best_axis_1e-16_ohm_m2": 19.6, "resistivity_times_mean_free_path_along_worst_axis_1e-16_ohm_m2": 25.4}, "ground_state": {"method": "r²SCAN", "program": "dft", "energy_above_hull_meV_per_atom": 34, "magnetic_order": "none"}, "notes_on_the_results": {"notes": ["The plasma frequency is 4.76 eV in the ab plane and 3.92 along c, with a root mean square of 4.50. On their own k-mesh, these sums have 0.20 states per eV and atom at the Fermi level.", "The resistivity times λ is 19.6 × 10⁻¹⁶ Ω m² in the ab plane and 25.4 along c, with a harmonic mean of 21.3."]}, "run_times": {"this_property": ["r²SCAN single point with band energies, 3 runs (5 atoms, 512 k-points): from 15 s (bands at 89 k-points) to 31 s (bands at 320 k-points) on 4 vCPUs (AMD EPYC), summing to 66 s.", "BoltzTraP2, band interpolation and Boltzmann transport, 2 runs (5 atoms): 6 s (2 bands, 89 irreducible k-points) and 8 s (3 bands, 187 irreducible k-points) on 4 vCPUs (AMD EPYC).", "Together these used 5.3 vCPU-minutes."]}}